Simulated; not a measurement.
{"formula": "PbCrO4", "space_group": "P2_1/c", "property": "the elastic constants, and the bulk, shear and Young's moduli", "method": {"name": "small strains, starting from the crystal as relaxed in RPBE", "program": "our DFT code", "run_in": "RPBE", "as_run": ["Our DFT code strained the relaxed crystal, in RPBE."], "by_quantity": ["bulk modulus: RPBE, Hill's mean"], "in_general": "The cell is strained slightly along each independent direction, its atoms are relaxed, and the elastic constants are read from the stresses, in the ground state's own method and magnetic order. The moduli are Hill's means for a dense polycrystal at 0 K. They say how a perfect crystal gives at first, and nothing of when it yields or breaks. Our DFT code, VASP or ABINIT gives the forces and stresses, and our own scripts fit the constants to them. Outside our DFT code they also relax the atoms, and they correct VASP's stress for its cutoff."}, "notes": ["Our DFT code strained the relaxed crystal, in RPBE."], "caution": "Some of these results are doubtful; see the notes after them.", "values": {"bulk_modulus_in_GPa": 18, "shear_modulus_in_GPa": 11, "Young's_modulus_in_GPa": 27}, "structure": {"cell": {"a": 7.093, "b": 8.353, "c": 8.846, "beta": 126.51}, "sites": [["Pb", "4e", 0.1932, 0.1002, 0.2784], ["Cr", "4e", 0.3138, 0.6783, 0.1985], ["O", "4e", 0.1598, 0.6496, 0.6147], ["O", "4e", 0.1761, 0.5542, 0.2478], ["O", "4e", 0.3425, 0.5955, 0.0391], ["O", "4e", 0.418, 0.2147, 0.1151]], "relaxed_in": "RPBE", "starting_structure": "a measured one from the Crystallography Open Database"}, "notes_on_the_results": {"notes": ["Elastic constants in GPa (atoms relaxed under strains of about 1%, x along a and y in the plane of a and b): C₁₁ = 66.2, C₁₂ = 7.2, C₁₃ = 15.8, C₂₂ = 18.1, C₂₃ = 13.3, C₃₃ = 30.2, C₄₄ = 11.9, C₅₅ = 11.3, C₆₆ = 14.3, C₁₅ = 0.2, C₂₅ = −1.7, C₃₅ = −6.0, C₄₆ = −5.8.", "A polycrystal, by Hill's mean: bulk modulus 18.2 GPa, shear modulus 10.7 GPa, Young's modulus 26.9 GPa, Poisson's ratio 0.25. The crystal is so anisotropic that the mean is only a rough guide, since Reuss's and Voigt's bounds put the shear modulus between 8.8 and 12.7 GPa."]}, "run_times": {"this_calculation": ["Our DFT code, RPBE relaxation in a fixed cell for the elastic constants, 9 runs (24 atoms, 40 k-points): from 10 s (2 steps) to 2.2 min (7 steps) on 16 vCPUs, summing to 8.1 min."]}}